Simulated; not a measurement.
{"material": "β-Al₀.₇₅Ga₁.₂₅O₃/β-Al₁.₂₅Ga₀.₇₅O₃ on β-Al₁.₅Ga₀.₅O₃(−201)", "family": "junctions of β-Ga₂O₃'s alloys", "design": {"substrate": "beta-Al1.5Ga0.5O3", "face": "-201", "first": "beta-Al0.75Ga1.25O3", "second": "beta-Al1.25Ga0.75O3"}, "junction": "β-Al₀.₇₅Ga₁.₂₅O₃/β-Al₁.₂₅Ga₀.₇₅O₃ on β-Al₁.₅Ga₀.₅O₃(−201)", "structure": "β-gallia", "substrate": "β-Al₁.₅Ga₀.₅O₃", "face": "(−201)", "method": {"program": "dft", "version": "0.2.0 for most permittivities and relaxations of superlattices", "settings": "PAW at 520 eV. Each layer is relaxed in r²SCAN as a strained bulk crystal. Its band edges are those of a dielectric-dependent hybrid, which is PBE0 with its share of exact exchange set once to the inverse of the layer's electronic permittivity in r²SCAN. r²SCAN adds the shifts from a finer k-mesh and from spin–orbit coupling. The potentials at the atoms of an r²SCAN superlattice line up the two layers, whose middles are held while the interfaces relax, and the barriers are the mean of its two interfaces'."}, "check_against_measurements": {"summary": "The barrier for electrons was compared with 10 measured junctions of β-(Al,Ga)₂O₃ on β-Ga₂O₃ (Bhuiyan et al., 2020, 2021 and 2023; Wakabayashi et al., 2018), each a valence offset from photoemission plus measured gaps, with up to 52% Al, which was rounded to eighths. Its mean error was 0.07 eV in a value and 0.12 eV in a change between two junctions, but nine of the ten come from one laboratory and are uncertain by 0.15 to 0.2 eV, and four are on (100), which isn't offered here since its calculated value depends by up to 0.2 eV on where the alloy's cell is cut. The barrier for holes, on which the type of alignment rests, failed its check, and the face's effect, alloys with In or more Al, other substrates and the gaps are unchecked.", "properties": {"barrier for electrons": {"bar": "met", "least_change_taken_as_resolved": "0.2 eV"}}, "failed": {"barrier for holes": "an error in a change of 0.133 eV, against a bar of 0.06 and 0.125 for predicting no change"}}, "warnings": "An alloy is one small ordered cell, the interfaces are undoped, and the atoms don't vibrate. Whether a layer could be grown, or would relax its strain, separate or take another structure, is untested.", "definitions": "The barrier for electrons is the second layer's conduction edge less the first's, and that for holes is the first's valence edge less the second's. Of the four methods, the last is the result, and the only one that the check against measurements speaks of. The substrate only sets the lattice in the plane. Strain is positive under tension, against a lattice that in an alloy is interpolated linearly between calculated ones.", "barriers_from_the_first_layer_into_the_second_eV": {"r²SCAN": {"electrons": 0.451, "holes": 0.022}, "HSE06": {"electrons": 0.424, "holes": 0.035}, "dielectric-dependent hybrid": {"electrons": 0.491, "holes": 0.155}, "that hybrid with spin–orbit coupling": {"electrons": 0.491, "holes": 0.155}}, "calculated_alignment": "straddling (type I)", "layers": [{"material": "β-Al₀.₇₅Ga₁.₂₅O₃", "is_an_ordered_model_of_an_alloy": true, "strains_along_the_cell_vectors_in_the_plane_percent": [-1.41, -1.64], "principal_strains_in_the_plane_percent": [-1.64, -1.41], "strain_along_the_growth_percent": 0.96, "mean_bonds_A": {"Al–O": 1.92, "Ga–O": 1.974, "Ga–O in tetrahedra": 1.835}, "electronic_permittivity_r2scan": 3.43, "share_of_exact_exchange": 0.291, "orbitals_of_the_edges_r2scan": {"valence": {"O 2p": 0.982, "Ga 4p": 0.006}, "conduction": {"O 2s": 0.31, "O 2p": 0.054, "Al 3s": 0.124, "Ga 4s": 0.494, "Ga 4p": 0.016}}, "gap_eV": {"r²SCAN": 3.772, "HSE06": 4.927, "dielectric-dependent hybrid": 6.102, "that hybrid with spin–orbit coupling": 6.102}, "structure_before_relaxing_A": {"symbols": ["O", "O", "O", "O", "O", "O", "O", "O", "O", "O", "O", "O", "Al", "Al", "Al", "Ga", "Ga", "Ga", "Ga", "Ga"], "cell": [[14.325153, 0.0, 0.0], [0.0, 2.942, 0.0], [3.416664, 0.0, 4.675892]], "positions": [[3.219668, 0.0, 1.014669], [10.382244, 1.471, 1.014669], [12.713169, 0.0, 1.028696], [5.550592, 1.471, 1.028696], [8.010692, 0.0, 1.239112], [15.173269, 1.471, 1.239112], [9.731125, 0.0, 3.436781], [2.568549, 1.471, 3.436781], [5.028648, 0.0, 3.647196], [12.191225, 1.471, 3.647196], [14.52215, 0.0, 3.661224], [7.359573, 1.471, 3.661224], [4.891052, 0.0, 0.028055], [12.053629, 1.471, 0.028055], [12.850765, 0.0, 4.647837], [5.688189, 1.471, 4.647837], [14.351305, 0.0, 1.800219], [7.188729, 1.471, 1.800219], [3.390512, 0.0, 2.875674], [10.553089, 1.471, 2.875674]]}, "structure_after_relaxing_A": {"symbols": ["O", "O", "O", "O", "O", "O", "O", "O", "O", "O", "O", "O", "Al", "Al", "Al", "Ga", "Ga", "Ga", "Ga", "Ga"], "cell": [[14.325153, 0.0, 0.0], [0.0, 2.942, 0.0], [3.360144, 0.0, 4.677621]], "positions": [[3.253068, 0.0, 0.998596], [10.368776, 1.471, 0.986817], [12.644967, 0.0, 1.00604], [5.544346, 1.471, 0.976697], [8.051871, 0.0, 1.198285], [15.149011, 1.471, 1.250928], [9.674081, 0.0, 3.464558], [2.461155, 1.471, 3.488268], [4.995505, 0.0, 3.605651], [12.189896, 1.471, 3.675974], [14.464331, 0.0, 3.712685], [7.370862, 1.471, 3.673011], [4.917074, 0.0, -0.001259], [12.022652, 1.471, 0.016903], [12.804476, 0.0, 4.679324], [5.629128, 1.471, 4.66467], [14.256116, 0.0, 1.859696], [7.163751, 1.471, 1.817841], [3.334541, 0.0, 2.853509], [10.557371, 1.471, 2.84802]]}}, {"material": "β-Al₁.₂₅Ga₀.₇₅O₃", "is_an_ordered_model_of_an_alloy": true, "strains_along_the_cell_vectors_in_the_plane_percent": [-0.47, -0.54], "principal_strains_in_the_plane_percent": [-0.54, -0.47], "strain_along_the_growth_percent": 0.26, "mean_bonds_A": {"Al–O": 1.925, "Al–O in tetrahedra": 1.78, "Ga–O in tetrahedra": 1.834}, "electronic_permittivity_r2scan": 3.24, "share_of_exact_exchange": 0.308, "orbitals_of_the_edges_r2scan": {"valence": {"O 2p": 0.981, "Al 3p": 0.006, "Ga 4p": 0.005}, "conduction": {"O 2s": 0.307, "O 2p": 0.067, "Al 3s": 0.229, "Al 3p": 0.005, "Ga 4s": 0.38, "Ga 4p": 0.011}}, "gap_eV": {"r²SCAN": 4.244, "HSE06": 5.386, "dielectric-dependent hybrid": 6.748, "that hybrid with spin–orbit coupling": 6.748}, "structure_before_relaxing_A": {"symbols": ["O", "O", "O", "O", "O", "O", "O", "O", "O", "O", "O", "O", "Al", "Al", "Al", "Al", "Al", "Ga", "Ga", "Ga"], "cell": [[14.325153, 0.0, 0.0], [0.0, 2.942, 0.0], [3.367112, 0.0, 4.608296]], "positions": [[3.208915, 0.0, 1.0], [10.371492, 1.471, 1.0], [12.702268, 0.0, 1.013825], [5.539691, 1.471, 1.013825], [7.997561, 0.0, 1.221198], [15.160137, 1.471, 1.221198], [9.694705, 0.0, 3.387098], [2.532128, 1.471, 3.387098], [4.989998, 0.0, 3.594471], [12.152574, 1.471, 3.594471], [14.483351, 0.0, 3.608296], [7.320774, 1.471, 3.608296], [4.890755, 0.0, 0.02765], [12.053331, 1.471, 0.02765], [12.801511, 0.0, 4.580646], [5.638934, 1.471, 4.580646], [14.332228, 0.0, 1.774194], [7.169651, 1.471, 1.774194], [3.360038, 0.0, 2.834102], [10.522614, 1.471, 2.834102]]}, "structure_after_relaxing_A": {"symbols": ["O", "O", "O", "O", "O", "O", "O", "O", "O", "O", "O", "O", "Al", "Al", "Al", "Al", "Al", "Ga", "Ga", "Ga"], "cell": [[14.325153, 0.0, 0.0], [0.0, 2.942, 0.0], [3.358216, 0.0, 4.606095]], "positions": [[3.195044, -0.0, 0.979898], [10.401203, 1.471, 0.957703], [12.74047, 0.0, 0.97922], [5.499153, 1.471, 0.994354], [8.053322, 0.0, 1.173987], [15.138039, 1.471, 1.226969], [9.635228, -0.0, 3.423344], [2.48122, 1.471, 3.410347], [4.996894, 0.0, 3.653038], [12.176179, 1.471, 3.611484], [14.473855, -0.0, 3.581251], [7.293486, 1.471, 3.64102], [4.861218, -0.0, 0.007221], [12.06283, 1.471, 0.008291], [12.827163, 0.0, 4.574403], [5.616019, 1.471, 4.631603], [14.320493, -0.0, 1.777996], [7.150585, 1.471, 1.779674], [3.376933, 0.0, 2.829598], [10.534363, 1.471, 2.819545]]}}], "superlattice": {"thicknesses_A": {"β-Al₀.₇₅Ga₁.₂₅O₃": 14.0, "β-Al₁.₂₅Ga₀.₇₅O₃": 13.8}, "atoms_held": [1, 4, 7, 10, 13, 16, 19, 22, 25, 28, 31, 34, 37, 40, 43, 46, 49, 52, 55, 58, 61, 64, 67, 70, 73, 76, 79, 82, 85, 88, 91, 94, 97, 100, 103, 106, 109, 112, 115, 118], "structure_before_relaxing_A": {"symbols": ["O", "O", "O", "O", "O", "O", "O", "O", "O", "O", "O", "O", "O", "O", "O", "O", "O", "O", "O", "O", "O", "O", "O", "O", "O", "O", "O", "O", "O", "O", "O", "O", "O", "O", "O", "O", "Al", "Al", "Al", "Al", "Al", "Al", "Al", "Al", "Al", "Ga", "Ga", "Ga", "Ga", "Ga", "Ga", "Ga", "Ga", "Ga", "Ga", "Ga", "Ga", "Ga", "Ga", "Ga", "O", "O", "O", "O", "O", "O", "O", "O", "O", "O", "O", "O", "O", "O", "O", "O", "O", "O", "O", "O", "O", "O", "O", "O", "O", "O", "O", "O", "O", "O", "O", "O", "O", "O", "O", "O", "Al", "Al", "Al", "Al", "Al", "Al", "Al", "Al", "Al", "Al", "Al", "Al", "Al", "Al", "Al", "Ga", "Ga", "Ga", "Ga", "Ga", "Ga", "Ga", "Ga", "Ga"], "cell": [[14.325153, 0.0, 0.0], [0.0, 2.942, 0.0], [5.829927, 0.0, 27.851148]], "positions": [[3.253068, 0.0, 0.998596], [6.613212, 0.0, 5.676217], [9.973356, 0.0, 10.353838], [10.368776, 1.471, 0.986817], [13.72892, 1.471, 5.664438], [2.763911, 1.471, 10.342059], [12.644967, 0.0, 1.00604], [1.679958, 0.0, 5.683661], [5.040102, 0.0, 10.361282], [5.544346, 1.471, 0.976697], [8.90449, 1.471, 5.654318], [12.264634, 1.471, 10.331939], [8.051871, 0.0, 1.198285], [11.412015, 0.0, 5.875906], [14.772159, 0.0, 10.553527], [0.823858, 1.471, 1.250928], [4.184002, 1.471, 5.928549], [7.544146, 1.471, 10.60617], [9.674081, 0.0, 3.464558], [13.034225, 0.0, 8.142179], [16.394369, 0.0, 12.8198], [2.461155, 1.471, 3.488268], [5.821299, 1.471, 8.165889], [9.181443, 1.471, 12.84351], [4.995505, 0.0, 3.605651], [8.355649, 0.0, 8.283272], [11.715793, 0.0, 12.960893], [12.189896, 1.471, 3.675974], [15.55004, 1.471, 8.353595], [4.585031, 1.471, 13.031216], [14.464331, 0.0, 3.712685], [3.499322, 0.0, 8.390306], [6.859466, 0.0, 13.067927], [7.370862, 1.471, 3.673011], [10.731006, 1.471, 8.350632], [14.09115, 1.471, 13.028253], [10.747001, 0.0, 27.849889], [8.277218, 0.0, 4.676362], [11.637362, 0.0, 9.353983], [12.022652, 1.471, 0.016903], [1.057643, 1.471, 4.694524], [4.417787, 1.471, 9.372145], [12.804476, 0.0, 4.679324], [16.16462, 0.0, 9.356945], [5.199611, 0.0, 14.034566], [5.629128, 1.471, 4.66467], [8.989272, 1.471, 9.342291], [12.349416, 1.471, 14.019912], [14.256116, 0.0, 1.859696], [3.291107, 0.0, 6.537317], [6.651251, 0.0, 11.214938], [7.163751, 1.471, 1.817841], [10.523895, 1.471, 6.495462], [13.884039, 1.471, 11.173083], [3.334541, 0.0, 2.853509], [6.694685, 0.0, 7.53113], [10.054829, 0.0, 12.208751], [10.557371, 1.471, 2.84802], [13.917515, 1.471, 7.525641], [2.952506, 1.471, 12.203262], [13.275476, 0.0, 15.012761], [16.633692, 0.0, 19.618856], [5.666755, 0.0, 24.224951], [6.156482, 1.471, 14.990566], [9.514698, 1.471, 19.596661], [12.872914, 1.471, 24.202756], [8.495749, 0.0, 15.012083], [11.853965, 0.0, 19.618178], [15.212181, 0.0, 24.224273], [15.579585, 1.471, 15.027217], [4.612648, 1.471, 19.633312], [7.970864, 1.471, 24.239407], [3.808601, 0.0, 15.20685], [7.166817, 0.0, 19.812945], [10.525033, 0.0, 24.41904], [10.893318, 1.471, 15.259832], [14.251534, 1.471, 19.865927], [17.60975, 1.471, 24.472022], [5.390507, 0.0, 17.456207], [8.748723, 0.0, 22.062302], [12.106939, 0.0, 26.668397], [12.561652, 1.471, 17.44321], [15.919868, 1.471, 22.049305], [19.278084, 1.471, 26.6554], [15.077326, 0.0, 17.685901], [18.435542, 0.0, 22.291996], [7.468605, 0.0, 26.898091], [7.931458, 1.471, 17.644347], [11.289674, 1.471, 22.250442], [14.64789, 1.471, 26.856537], [10.229134, 0.0, 17.614114], [13.58735, 0.0, 22.220209], [16.945566, 0.0, 26.826304], [17.373918, 1.471, 17.673883], [6.406981, 1.471, 22.279978], [9.765197, 1.471, 26.886073], [14.94165, 0.0, 14.040084], [3.974713, 0.0, 18.646179], [7.332929, 0.0, 23.252274], [7.818109, 1.471, 14.041154], [11.176325, 1.471, 18.647249], [14.534541, 1.471, 23.253344], [8.582442, 0.0, 18.607266], [11.940658, 0.0, 23.213361], [15.298874, 0.0, 27.819456], [15.696451, 1.471, 18.664466], [19.054667, 1.471, 23.270561], [2.257803, 1.471, 0.025508], [10.075772, 0.0, 15.810859], [13.433988, 0.0, 20.416954], [16.792204, 0.0, 25.023049], [17.231017, 1.471, 15.812537], [6.26408, 1.471, 20.418632], [9.622296, 1.471, 25.024727], [13.457365, 0.0, 16.862461], [16.815581, 0.0, 21.468556], [5.848644, 0.0, 26.074651], [6.289642, 1.471, 16.852408], [9.647858, 1.471, 21.458503], [13.006074, 1.471, 26.064598]]}, "structure_after_relaxing_A": {"symbols": ["O", "O", "O", "O", "O", "O", "O", "O", "O", "O", "O", "O", "O", "O", "O", "O", "O", "O", "O", "O", "O", "O", "O", "O", "O", "O", "O", "O", "O", "O", "O", "O", "O", "O", "O", "O", "Al", "Al", "Al", "Al", "Al", "Al", "Al", "Al", "Al", "Ga", "Ga", "Ga", "Ga", "Ga", "Ga", "Ga", "Ga", "Ga", "Ga", "Ga", "Ga", "Ga", "Ga", "Ga", "O", "O", "O", "O", "O", "O", "O", "O", "O", "O", "O", "O", "O", "O", "O", "O", "O", "O", "O", "O", "O", "O", "O", "O", "O", "O", "O", "O", "O", "O", "O", "O", "O", "O", "O", "O", "Al", "Al", "Al", "Al", "Al", "Al", "Al", "Al", "Al", "Al", "Al", "Al", "Al", "Al", "Al", "Ga", "Ga", "Ga", "Ga", "Ga", "Ga", "Ga", "Ga", "Ga"], "cell": [[14.325153, 0.0, 0.0], [0.0, 2.942, 0.0], [5.829927, 0.0, 27.851148]], "positions": [[3.208006, 0.0, 1.002476], [6.613212, 0.0, 5.676217], [9.97347, 0.0, 10.345323], [10.381473, 1.471, 0.967988], [13.72892, 1.471, 5.664438], [2.764234, 1.471, 10.341146], [12.660497, 0.0, 0.99165], [1.679958, 0.0, 5.683661], [5.041109, 0.0, 10.364008], [5.523465, 1.471, 1.004402], [8.90449, 1.471, 5.654318], [12.259253, 1.471, 10.329772], [8.052073, 0.0, 1.194804], [11.412015, 0.0, 5.875906], [14.772375, 0.0, 10.550057], [0.871773, 1.471, 1.229447], [4.184002, 1.471, 5.928549], [7.541295, 1.471, 10.599694], [9.67294, 0.0, 3.45386], [13.034225, 0.0, 8.142179], [16.398763, 0.0, 12.81823], [2.463213, 1.471, 3.495704], [5.821299, 1.471, 8.165889], [9.180898, 1.471, 12.818849], [4.993359, 0.0, 3.606762], [8.355649, 0.0, 8.283272], [11.704258, 0.0, 12.965568], [12.185422, 1.471, 3.675002], [15.55004, 1.471, 8.353595], [4.594932, 1.471, 13.021724], [14.465448, 0.0, 3.698464], [3.499322, 0.0, 8.390306], [6.875254, 0.0, 13.07], [7.370707, 1.471, 3.67326], [10.731006, 1.471, 8.350632], [14.082981, 1.471, 13.013051], [10.711842, 0.0, 27.886078], [8.277218, 0.0, 4.676362], [11.634352, 0.0, 9.347723], [12.028179, 1.471, -0.002196], [1.057643, 1.471, 4.694524], [4.420097, 1.471, 9.372226], [12.803456, 0.0, 4.671101], [16.16462, 0.0, 9.356945], [5.217739, 0.0, 14.018265], [5.628656, 1.471, 4.664562], [8.989272, 1.471, 9.342291], [12.326058, 1.471, 14.026196], [14.286395, 0.0, 1.833289], [3.291107, 0.0, 6.537317], [6.655413, 0.0, 11.217641], [7.164088, 1.471, 1.817694], [10.523895, 1.471, 6.495462], [13.880264, 1.471, 11.161538], [3.331077, 0.0, 2.858294], [6.694685, 0.0, 7.53113], [10.052895, 0.0, 12.195284], [10.559092, 1.471, 2.837116], [13.917515, 1.471, 7.525641], [2.958477, 1.471, 12.198644], [13.323058, 0.0, 15.00676], [16.633692, 0.0, 19.618856], [5.667275, 0.0, 24.234216], [6.143542, 1.471, 15.009536], [9.514698, 1.471, 19.596661], [12.87294, 1.471, 24.203383], [8.478386, 0.0, 15.029082], [11.853965, 0.0, 19.618178], [15.212044, 0.0, 24.221998], [15.601999, 1.471, 14.998866], [4.612648, 1.471, 19.633312], [7.976266, 1.471, 24.242178], [3.809679, 0.0, 15.210436], [7.166817, 0.0, 19.812945], [10.524513, 0.0, 24.421985], [10.842698, 1.471, 15.281283], [14.251534, 1.471, 19.865927], [17.611275, 1.471, 24.477314], [5.391493, 0.0, 17.466266], [8.748723, 0.0, 22.062302], [12.106068, 0.0, 26.669506], [12.558757, 1.471, 17.433743], [15.919868, 1.471, 22.049305], [19.281916, 1.471, 26.683386], [15.078516, 0.0, 17.685007], [18.435542, 0.0, 22.291996], [7.483833, 0.0, 26.895336], [7.935922, 1.471, 17.646209], [11.289674, 1.471, 22.250442], [14.640953, 1.471, 26.865343], [10.227796, 0.0, 17.6282], [13.58735, 0.0, 22.220209], [16.93353, 0.0, 26.825514], [17.373929, 1.471, 17.673595], [6.406981, 1.471, 22.279978], [9.776685, 1.471, 26.900954], [14.979211, 0.0, 14.001874], [3.974713, 0.0, 18.646179], [7.336224, 0.0, 23.258762], [7.813522, 1.471, 14.060495], [11.176325, 1.471, 18.647249], [14.532601, 1.471, 23.253244], [8.583209, 0.0, 18.616093], [11.940658, 0.0, 23.213361], [15.281646, 0.0, 27.837473], [15.696843, 1.471, 18.66453], [19.054667, 1.471, 23.270561], [2.282422, 1.471, 0.022042], [10.045658, 0.0, 15.835662], [13.433988, 0.0, 20.416954], [16.788676, 0.0, 25.021884], [17.231874, 1.471, 15.812432], [6.26408, 1.471, 20.418632], [9.626695, 1.471, 25.037038], [13.460763, 0.0, 16.857481], [16.815581, 0.0, 21.468556], [5.852942, 0.0, 26.089279], [6.288818, 1.471, 16.863831], [9.647858, 1.471, 21.458503], [13.002717, 1.471, 26.06838]]}}, "run_times": ["r²SCAN relaxation of a strained layer in the DFT code, 2 runs (20 atoms): 22 to 26 s each on 16 vCPUs (AMD EPYC).", "r²SCAN bands and permittivity of a strained layer in the DFT code, 2 runs (20 atoms): 34 to 68 s each on 16 vCPUs (AMD EPYC).", "r²SCAN, HSE06, dielectric-dependent hybrid and spin–orbit levels of a strained layer in the DFT code, 2 runs (20 atoms): 31 to 62 s each on 16 vCPUs (AMD EPYC).", "r²SCAN relaxation of the superlattice (120 atoms): 91 s on 16 vCPUs (Intel Xeon)."]}